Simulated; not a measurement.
{"formula": "Zr2Au", "space_group": "C2/m", "property": "relaxed structure and formation energy", "method": {"name": "r²SCAN", "program": "our DFT code", "known_error": "On alloys and other crystals with few anions or none in our tests, it missed measured formation enthalpies by 0.05 eV per atom and volumes by 1.5% on average. Its competing phases and elements may have used any of our builds. Put on one zero, their energies agreed within 0.13 meV per atom in nine of ten, but about one magnetic run in fifty ended in another state."}, "notes": ["A learned potential took the relaxation's first steps, and DFT finished it. No distortion of lower symmetry was looked for, except any that an order of spins or orbitals brings, so the crystal may be unstable against one.", "The values with spin–orbit coupling rest on a further run, with no atom moved. All the others leave it out. In our tests on six compounds, our DFT code and VASP differed by 0.01 eV per atom on average in the coupling's effect on the formation energy.", "The hull is built from a list of measured and predicted phases of these elements, in the same method. Most of those were relaxed by a learned potential and then loosely by DFT, which in a few left the potential's cell as it was.", "In our tests the cohesive energies of 22 transition metals missed by 0.4 eV per atom on average, and a compound carries its elements' errors in proportion.", "The states at the Fermi level are averaged over about 0.1 eV.", "A label such as Zr1 counts that element's sites, in the structure's order.", "The formation energy is relative to ω-Zr (lower in r²SCAN than its usual form) and fcc Au."], "values": {"formation_energy_eV_per_atom": -0.454, "energy_above_hull_meV_per_atom": 0, "cohesive_energy_eV_per_atom": 5.39, "band_gap_eV": 0.0, "states_at_fermi_level_per_eV_per_atom": 0.47, "unenhanced_sommerfeld_coefficient_mJ_per_K2_per_mol_of_atoms": 1.1, "density_g_per_cm3": 9.98, "volume_Å3_per_atom": 21.04, "magnetic_order": "none", "formation_energy_with_spin_orbit_eV_per_atom": -0.476, "band_gap_with_spin_orbit_eV": 0.0, "states_at_fermi_level_with_spin_orbit_per_eV_per_atom": 0.48, "dimensions_of_bonding": 3, "is_polar": false, "nearest_neighbours_Å": {"Zr–Au": 2.91}, "neighbours": {"Zr1": "4 Au (2 at 2.92 and 2 at 3.12 Å) and 9 Zr at 3.16 to 3.55 Å", "Zr2": "4 Au (2 at 2.91 and 2 at 3.00 Å) and 8 Zr at 3.10 to 3.55 Å", "Au": "8 Zr at 2.91 to 3.12 Å and 3 Au (1 at 3.05 and 2 at 3.27 Å)"}, "lowest_mixture_of_other_formulas": [{"formula": "Zr3Au", "space_group": "Pm-3n", "share_of_atoms": 0.667, "formation_energy_eV_per_atom": -0.375, "structure_is_from": "the Materials Project"}, {"formula": "ZrAu", "space_group": "P4/nmm", "share_of_atoms": 0.333, "formation_energy_eV_per_atom": -0.599, "structure_is_by_analogy": true}], "energy_above_that_mixture_meV_per_atom": -4}, "measured": ["Measured on Zr2Au (I4/mmm): volume 20.52 Å³/atom (diffraction)."], "structure": {"cell": {"a": 11.86, "b": 3.274, "c": 6.718, "beta": 104.63}, "sites": [["Zr", "4i", 0.1508, 0, 0.0641], ["Zr", "4i", 0.1677, 0, 0.5996], ["Au", "4i", 0.4827, 0, 0.7171]], "relaxed_in": "r²SCAN", "before_relaxation": {"source": "a calculated one from the Alexandria database", "space_group": "C2/m", "cell": {"a": 11.88, "b": 3.279, "c": 6.781, "beta": 104.73}, "sites": [["Zr", "4i", 0.1504, 0, 0.0622], ["Zr", "4i", 0.1692, 0, 0.602], ["Au", "4i", 0.4821, 0, 0.7159]]}}, "notes_on_the_results": {"notes": ["Another structure of this formula, a measured one (COD 1510330) in space group I4/mmm, lies 3 meV per atom above the crystal, which counts as a tie, and has nearly the same volume.", "No lower state came from starting with parallel spins."]}, "run_times": {"relaxation_and_ground_state": ["The learned potential PET-MAD, first guess at the structure, which DFT may not use (6 atoms): 17 s on 4 vCPUs (AMD EPYC).", "Our DFT code, r²SCAN single point, 5 runs (6 atoms): from 10 s (288 k-points, light settings) to 19 s (288 k-points, spin-polarised, light settings) on 4 vCPUs (AMD EPYC), summing to 79 s.", "Our DFT code, r²SCAN relaxation, 2 runs (6 atoms): 14 s (288 k-points, 8 steps) and 20 s (768 k-points, 6 steps) on 16 vCPUs (AMD EPYC).", "Our DFT code, r²SCAN single point with band energies (6 atoms, 400 k-points, bands at 501 k-points): 12 s on 16 vCPUs (AMD EPYC).", "Our DFT code, r²SCAN single point with density of states (6 atoms, 225 k-points, 1,800-point k-mesh for the density of states): 9 s on 16 vCPUs (AMD EPYC).", "Our DFT code, r²SCAN+SOC single point with density of states (6 atoms, 225 k-points, 1,800-point k-mesh for the density of states): 35 s on 16 vCPUs (AMD EPYC).", "Together these used 30 vCPU-minutes."]}}